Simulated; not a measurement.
{"formula": "Ba3SrTa2O9", "space_group": "P6_3/m", "property": "Seebeck coefficient against doping and temperature", "of": {"carriers": "electrons"}, "method": {"name": "Boltzmann equation at a constant relaxation time, on HSE06's bands with spin–orbit coupling, as our own script fitted them to its levels and r²SCAN's", "program": "The DFT code and BoltzTraP2 26.3.1", "known_error": "In our only tests with gaps over 1 eV in r²SCAN, on three oxides and TiCoSb, whose gaps reach 2.2 eV, it fell short of all 14 measured coefficients, typically by a third. Our checks add no k-points between the lines that a note describes, so a value can occasionally be off by several times what they show, above all where many bands cross near an edge, as in a supercell."}, "notes": ["Each mass is that of one parabolic band with as many electrons and the same conductivity or Seebeck coefficient.", "The values without an axis are for grains of all orientations side by side.", "While one sign of carrier conducts, the coefficient depends on how the relaxation time changes with energy, and not on its length. The second set of values has scattering in proportion to the density of states, which in doped crystals missed measurements by more, nearly always falling short, and sometimes had the wrong sign.", "The highest power factor is sought among the dopings of 10¹⁷ to 10²¹ per cm³ that give the coefficient the carriers' own sign, and leave the Fermi level within 0.5 eV of the gap.", "Doping only moves the Fermi level in the static crystal's bands, which is crude at 10²¹ per cm³. Phonon drag and polarons are left out, and whether the crystal can be so doped or so heated isn't calculated.", "The remaining notes are on the crystal's structure and ground state.", "In a wide-gap oxide of Ti, V, Nb, Ta, Mo or W, the gap in r²SCAN is typically 0 to 15% below the measured edge of absorption, by our tests."], "structure": {"cell": {"a": 6.084, "c": 15.465}, "sites": [["Ba", "2a", 0, 0, 0.25], ["Ba", "4f", "1/3", "2/3", 0.1194], ["Sr", "2b", 0, 0, 0], ["Ta", "4f", "1/3", "2/3", 0.6544], ["O", "6h", 0.4758, 0.0452, 0.25], ["O", "12i", 0.1147, 0.3551, 0.5986]], "relaxed_in": "r²SCAN", "starting_structure": "a measured one from the Crystallography Open Database"}, "values": {"net_doping_per_cm3": [1e+18, 1e+19, 1e+20, 1e+21], "seebeck_coefficient_microvolt_per_K": {"300 K": [-531, -335, -159, -84], "600 K": [-660, -463, -274, -125], "900 K": [-727, -529, -334, -154]}, "seebeck_coefficient_with_scattering_by_density_of_states_microvolt_per_K": {"300 K": [-465, -270, null, 16], "600 K": [-567, -369, -178, -29], "900 K": [-637, -439, -244, -77]}, "seebeck_coefficient_by_axis_microvolt_per_K": {"a": {"300 K": [-532, -336, -162, -87], "600 K": [-668, -470, -282, -133], "900 K": [-737, -539, -344, -165]}, "c": {"300 K": [-530, null, null, null], "600 K": [null, null, null, null], "900 K": [null, null, null, null]}}, "conductivity_over_relaxation_time_1e18_per_ohm_m_s": {"300 K": [0.019, 0.18, null, null], "600 K": [0.013, 0.13, null, null], "900 K": [0.009, 0.09, 0.87, 7.0]}, "conductivity_over_relaxation_time_by_axis_1e18_per_ohm_m_s": {"a": {"300 K": [0.017, 0.16, 1.5, 9.7], "600 K": [0.012, 0.12, 1.1, 8.3], "900 K": [0.0087, 0.087, 0.84, 7.0]}, "c": {"300 K": [0.022, null, null, null], "600 K": [null, null, null, null], "900 K": [null, null, null, null]}}, "fermi_level_above_the_conduction_band_bottom_eV": {"300 K": [-0.09, -0.03, 0.04, 0.17], "600 K": [-0.26, -0.14, -0.02, 0.14], "900 K": [-0.47, -0.29, -0.11, 0.1]}, "conductivity_mass_in_electron_masses": {"300 K": [1.5, 1.5, null, null], "600 K": [2.2, 2.2, null, null], "900 K": [3.1, 3.1, 3.2, 4.0]}, "seebeck_mass_in_electron_masses": {"300 K": [1.3, 1.3, 1.4, 2.9], "600 K": [1.8, 1.8, 1.9, 2.4], "900 K": [2.0, 2.0, 2.1, 2.1]}, "highest_power_factor_over_relaxation_time_1e10_W_per_m_K2_s": {"300 K": null, "600 K": null, "900 K": 17}, "doping_at_that_power_factor_per_cm3": {"300 K": null, "600 K": null, "900 K": 8e+20}, "seebeck_coefficient_at_that_power_factor_microvolt_per_K": {"300 K": null, "600 K": null, "900 K": -174}, "with_a_coefficient_of_at_least_100_microvolt_per_K": {"highest_power_factor_over_relaxation_time_1e10_W_per_m_K2_s": {"300 K": null}, "doping_at_that_power_factor_per_cm3": {"300 K": null}, "seebeck_coefficient_at_that_power_factor_microvolt_per_K": {"300 K": null}}, "gap_of_these_bands_eV": 5.68}, "ground_state": {"method": "r²SCAN", "program": "dft", "energy_above_hull_meV_per_atom": 0, "magnetic_order": "none"}, "notes_on_the_results": {"notes": ["The bands are r²SCAN's, corrected by a fit to HSE06's own levels at 22 k-points. Near the edges the fit misses a point that is left out of it by about 3 meV, on average.", "The bands have a gap of 5.68 eV, against a gap of 4.62 eV in r²SCAN with spin–orbit coupling.", "The sums count the calculated bands' states within 1.2 eV of the band edges, with BoltzTraP2's limit on the Fermi function's argument (fd._FD_XMAX) set to 60. For the second set, our script finds the mean squared velocity at each energy in bins of 0.005 meV, on up to eight randomly shifted k-meshes.", "BoltzTraP2 interpolated the bands from 63 k-points that symmetry leaves distinct, and misses further points near the edges by about 2 meV. The crystal's lattice planes lie up to 15.5 Å apart, so each k-point near a band edge was put on a line of 12 across the zone, at right angles to those planes. As a check, the sums were repeated with lines of half as many, and with a Fourier series that is smoother from one line to the next, each time with other random shifts. That changes the given tables of Seebeck coefficients and conductivities by 5% or less, with a coefficient's size taken as at least 86 μV/K and at most 500. Any that it changes by over 5%, or doesn't give, is null, as is an axis's coefficient wherever its conductivity is. So is any mass or power factor that rests on one, or itself changes by over 10%, or whose best doping isn't settled."]}, "run_times": {"this_property": ["r²SCAN+SOC single point with band energies, 4 runs (30 atoms, 32 k-points): from 19 s (bands at 4 k-points) to 45 s (bands at 16 k-points) on 16 vCPUs, summing to 2.0 min.", "Gaussian-process model of a hybrid's correction to the bands, 3 runs: 1 to 2 s each on 4 vCPUs (AMD EPYC), summing to 4 s.", "HSE06+SOC single point with band energies, 3 runs (30 atoms, 18 k-points, light settings): from 6.4 min (bands at 5 k-points) to 7.5 min (bands at 6 k-points) on 16 vCPUs (Intel Xeon), summing to 21 min.", "r²SCAN+SOC single point with band energies (30 atoms, 32 k-points, bands at 50 k-points): 3.4 min on 16 vCPUs (Intel Xeon).", "BoltzTraP2, band interpolation and Boltzmann transport, 3 runs (30 atoms, 34 bands): from 52 s to 71 s (both of those: 63 irreducible k-points) on 4 vCPUs (Intel Xeon), summing to 3.1 min.", "Together these used 7.1 vCPU-hours."]}}